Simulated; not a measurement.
{"formula": "PdAl", "space_group": "Pm-3m", "property": "relaxed structure and ground state", "method": {"name": "revPBE", "program": "dft", "in_general": "The crystal is relaxed with density functional theory in a plane-wave PAW code, using revPBE, a GGA functional, with spin. DFT starts from a learned potential's guess (PET-MAD or PET-OMat) where that lies near the starting structure, and from the starting structure too where the guess goes far. A few collinear magnetic orders are tried wherever a moment survives, and the relaxation keeps the starting symmetry unless such an order lowers it. All this is at 0 K, for perfectly ordered crystals, without zero-point energy, spin–orbit coupling, a Hubbard U or long-range dispersion forces."}, "structure": {"cell": {"a": 3.092}, "sites": [["Pd", "1a", 0, 0, 0], ["Al", "1b", 0.5, 0.5, 0.5]], "relaxed_in": "revPBE", "starting_structure": "a calculated one from the Materials Project", "before_relaxation": {"space_group": "Pm-3m", "cell": {"a": 3.051}, "sites": [["Pd", "1a", 0, 0, 0], ["Al", "1b", 0.5, 0.5, 0.5]]}}, "values": {"volume_Å3_per_atom": 14.79, "density_g_per_cm3": 7.49, "formation_energy_eV_per_atom": -0.852, "band_gap_eV": 0.0, "magnetic_order": "none"}, "notes_on_the_results": {"notes": ["Relaxed PdAl: space group Pm-3m, 2 atoms in the primitive cell, 14.79 Å³ per atom, 7.49 g/cm³", "Neighbours: Pd has 8 Al at 2.68 Å and 6 Pd at 3.09 Å. Al has 8 Pd at 2.68 Å and 6 Al at 3.09 Å.", "Formation energy: −0.852 eV per atom, from fcc Pd (space group Fm-3m, ferromagnetic in revPBE, unlike the real metal) and fcc Al (space group Fm-3m).", "Magnetism: no moments. No lower state came from starting with parallel spins.", "Band gap (revPBE): none, so it is a metal. The density of states at the Fermi level, averaged over about 0.1 eV, is 0.32 per eV per atom."]}, "run_times": {"this_calculation": ["revPBE single point, 4 runs (2 atoms): from 3 s (500 k-points, spin-polarised) to 7 s (2,048 k-points, spin-polarised, light settings) on 4 vCPUs, summing to 21 s.", "revPBE relaxation, 2 runs (2 atoms, 4 steps): 7 s (3,456 k-points) and 11 s (6,750 k-points) on 4 vCPUs (Intel Xeon).", "revPBE single point with band energies (2 atoms, 1,458 k-points, bands at 231 k-points): 6 s on 4 vCPUs (Intel Xeon).", "Together these used 3.0 vCPU-minutes."]}}